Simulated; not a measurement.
{"formula": "Mg3CdTe4", "space_group": "P-43m", "property": "a dopant's or impurity's charge states, levels and formation energy", "of": {"defect": "interstitial Co"}, "series": ["Guests between the atoms in Mg3CdTe4 (P-43m)", "Co between the atoms in different crystals"], "results": {"r²SCAN+rVV10": {"method": {"name": "r²SCAN+rVV10 supercell at one k-point, searched from several starting structures in PBEsol, corrected for its size, and set against HSE06's band edges, with the energies of the states that are stable or nearly so from a larger supercell of 96 atoms", "program": "VASP 6.6.1 for the supercells and the alignment of the band edges, and our DFT code for the host's permittivities, gap in HSE06 and competing phases, with our own scripts for the search, the relaxations and the size correction", "known_error": "As it's run here, against 10 measured levels of interstitials (all in Si or Ge), this method was 0.08 eV off on average, or 7% of the gap (18% at worst), where guessing mid-gap is 27% off. Any that it didn't find in the gap (2) count as at its edge. That passed our mark. The tests of the method as it's run here weren't blind: the calculation, and our rules for which values count, were refined after results on those cases had been seen, though nothing was fitted to them. Formation energies were checked only for 8 interstitial 3d metals in Si, and were 0.43 eV (16%) from measured ones on average, and mostly too low.", "formation_energies": "They are VASP's, all lowered by 0.04 eV, which is our DFT code's difference from it on single points at a charge of +1, each with its own elements. That is because VASP's PAW files here are lighter."}, "values": {"host_band_gap_in_HSE06_eV": 2.75, "stable_charges": [2, 1, -1], "further_charges_may_be_stable": true, "transition_levels": [{"charges": "+2/+1", "above_valence_band_eV": 0.67, "below_conduction_band_eV": 2.08}, {"charges": "+1/-1", "above_valence_band_eV": 2.39, "below_conduction_band_eV": 0.37}], "formation_energy_with_fermi_level_at_valence_band_top_eV": {"+3": 0.54, "+2": -0.3, "+1": 0.37, "0": 2.85, "-1": 5.15, "-2": 8.45}, "formation_energy_with_fermi_level_in_mid_gap_eV": 1.75, "growth_for_these_energies": {"favours_the_defect": "most", "chemical_potentials_from_elements_at_0_K_eV": {"Co": 0.0}, "in_equilibrium_with": ["elemental Co"]}, "unpaired_electrons": {"+2": 3, "+1": 2, "-1": 2}, "capture_of_a_carrier": {"charge_before": 2, "captures": "electron", "zero_phonon_line_eV": 2.09, "relaxation_energy_eV": 0.3, "mean_phonon_energy_meV": 21, "huang_rhys_factor": 14.2, "classical_barrier_to_nonradiative_capture_eV": 2.7, "emission_peak_if_radiative_eV": 1.79, "emission_width_at_300_K_eV": 0.3}}, "bader_charges": {"method": "Bader's partition of r²SCAN+rVV10's density in our DFT code, on VASP's structures and spins, in units of e. They are usually much smaller than formal charges.", "by_the_cell's_charge": {"+2": {"guest": 0.56, "nearest_neighbours": [{"element": "Te", "count": 4, "mean_charge": -1.27, "in_the_perfect_crystal": -1.36}]}, "+1": {"guest": 0.3, "nearest_neighbours": [{"element": "Mg", "count": 4, "mean_charge": 1.61, "in_the_perfect_crystal": 1.6}, {"element": "Te", "count": 4, "mean_charge": -1.33, "in_the_perfect_crystal": -1.36}]}, "−1": {"guest": -0.2, "nearest_neighbours": [{"element": "Mg", "count": 3, "mean_charge": 1.61, "in_the_perfect_crystal": 1.6}, {"element": "Cd", "count": 1, "mean_charge": 0.12, "in_the_perfect_crystal": 0.62}, {"element": "Te", "count": 3, "mean_charge": -1.25, "in_the_perfect_crystal": -1.36}]}}}, "second_code": {"method": "Our DFT code repeated the stable states in r²SCAN+rVV10 as single points on VASP's structures and spins, with its own PAW files and its own energies of the elements. It then searched each for a lower electronic state, with the spin free and the atoms held. The structures, the band edges, any change in a larger supercell and any hydrogen-like estimate are taken from the first calculation, so those aren't checked.", "levels_above_valence_band": {"(+2/+1)": {"VASP_eV": 0.67, "dft_eV": 0.68, "difference_as_percent_of_the_gap": 0.4}, "(+1/−1)": {"VASP_eV": 2.39, "dft_eV": 2.4, "difference_as_percent_of_the_gap": 0.6}}, "formation_energy_from_the_elements_in_mid_gap": {"VASP_eV": 1.79, "dft_eV": 1.75, "difference_as_percent": -2.3}, "search_by_charge": {"+2": "It found no state more than 0.05 eV lower.", "+1": "It found no state more than 0.05 eV lower.", "−1": "It found no state more than 0.05 eV lower."}}}, "HSE06": {"method": {"name": "HSE06 supercell at one k-point, with the atoms relaxed from where r²SCAN+rVV10 left them after a search in PBEsol, and corrected for its size, with r²SCAN+rVV10's changes of energy in a larger supercell of 96 atoms", "program": "Our DFT code, after the semilocal runs in VASP 6.6.1, with our own scripts for the search, the relaxations and the size correction", "known_error": "As it's run here, against 9 measured levels of interstitials (all in Si or Ge), this method was 0.13 eV off on average, or 12% of the gap (28% at worst), where guessing mid-gap is 26% off. Any that it didn't find in the gap (2) count as at its edge. That missed our pass mark, since it lacked over a fifth of the levels. It gave no value for 1 more. The tests of the method as it's run here weren't blind: the calculation, and our rules for which values count, were refined after results on those cases had been seen, though nothing was fitted to them."}, "values": {"host_band_gap_eV": 2.75, "stable_charges": [2, 1, -1], "transition_levels": [{"charges": "+2/+1", "above_valence_band_eV": 0.71, "below_conduction_band_eV": 2.05}, {"charges": "+1/-1", "above_valence_band_eV": 2.52, "below_conduction_band_eV": 0.24}], "capture_of_a_carrier": {"charge_before": 2, "captures": "electron", "zero_phonon_line_eV": 2.05, "relaxation_energy_eV": 0.31, "mean_phonon_energy_meV": 22, "huang_rhys_factor": 14.2, "classical_barrier_to_nonradiative_capture_eV": 2.42, "emission_peak_if_radiative_eV": 1.74, "emission_width_at_300_K_eV": 0.31}}}, "DD-RSH-CAM": {"method": {"name": "DD-RSH-CAM supercell at one k-point, with the atoms relaxed from where r²SCAN+rVV10 left them after a search in PBEsol, and corrected for its size, with r²SCAN+rVV10's changes of energy in a larger supercell of 96 atoms", "program": "Our DFT code, after the semilocal runs in VASP 6.6.1, with our own scripts for the search, the relaxations and the size correction", "known_error": "As it's run here, against 9 measured levels of interstitials (all in Si or Ge), this method was 0.23 eV off on average, or 20% of the gap (54% at worst), and mostly too high, where guessing mid-gap is 26% off. Any that it didn't find in the gap (2) count as at its edge. That missed our pass mark, since it lacked over a fifth of the levels. It gave no value for 1 more. The tests of the method as it's run here weren't blind: the calculation, and our rules for which values count, were refined after results on those cases had been seen, though nothing was fitted to them."}, "values": {"host_band_gap_eV": 3.36, "stable_charges": null, "transition_levels": [{"charges": "+2/+1", "above_valence_band_eV": 2.0, "below_conduction_band_eV": 1.35}, {"charges": "+1/-1", "above_valence_band_eV": null, "below_conduction_band_eV": null}], "capture_of_a_carrier": {"charge_before": 1, "captures": "hole", "zero_phonon_line_eV": 2.0, "relaxation_energy_eV": 0.32, "mean_phonon_energy_meV": 25, "huang_rhys_factor": 12.9, "classical_barrier_to_nonradiative_capture_eV": 2.18, "emission_peak_if_radiative_eV": 1.68, "emission_width_at_300_K_eV": 0.32}}}}, "agreement": "The functionals r²SCAN+rVV10 and HSE06 agree that this defect can turn positive (a donor level) or negative (an acceptor level), and that it is stable at a charge of +2, +1 and −1. A level counts here however deep it is, and needn't dope the crystal. Further charges may be stable in r²SCAN+rVV10. The defect has no settled list of charges in DD-RSH-CAM. Of the levels that can be compared, (+2/+1) differs most: r²SCAN+rVV10, HSE06 and DD-RSH-CAM put it 24%, 26% and 60% of the way up their gaps, and differ by 36% of the gap. Levels that aren't settled in DD-RSH-CAM are left out of this comparison, and may differ more. These results aren't independent: the hybrids start from r²SCAN+rVV10's structures and spins, or from each other's, and try no other charge, and r²SCAN+rVV10 takes HSE06's band edges.", "formation_energy_from_the_elements_in_mid_gap": {"about": "The guest comes from its element at 0 K, and any atom that it replaces returns to its own, so no compound limits their chemical potentials. The Fermi level is in the middle of HSE06's gap, and each method has its own lowest charge there. The elements have r²SCAN's structures and magnetic orders in each method, but for weak moments and moves worth under 0.05 eV, and any change that r²SCAN found in a larger supercell is added in each. Unless it's noted otherwise, the r²SCAN and rev-vdW-DF2 values are VASP's, shifted by our DFT code's difference from it on single points in r²SCAN. The HSE06 value comes from the same code and supercells as its levels, with no dispersion forces. The rev-vdW-DF2 value comes from single points in VASP on r²SCAN's structures and spins, at each charge within 0.5 eV of the lowest in r²SCAN. HSE06's and rev-vdW-DF2's formation energies haven't been checked against measurements. HSE06's value rests on elemental Co, and a hybrid is poorly suited to a magnetic metal.", "r²SCAN+rVV10": {"program": "VASP, shifted towards our DFT code", "charge": 1, "energy_eV": 1.75}, "HSE06": {"program": "our DFT code", "charge": 1, "energy_eV": 0.81, "by_charge_with_fermi_level_at_valence_band_top_eV": {"+2": -1.27, "+1": -0.56, "−1": 4.47}}, "rev-vdW-DF2": {"program": "VASP, shifted towards our DFT code", "charge": 1, "energy_eV": 2.3}, "agreement": {"on_the_sign": "they agree", "spread_eV": 1.49, "spread_as_percent_of_the_mean_size": 92}}, "explaining_quantities": {"about": "These are for the first supercell, and the charges that came out stable, except those whose energy is only an estimate. Each functional relaxes from the last one's structure, and stops once it's predicted to gain under 8 meV more (16 in r²SCAN, after its first step), so distances may be a few hundredths of an Å off its own minimum, or still the last one's. One k-point can split bonds that should be equal, by as much as 6% for a soft centre in a narrow gap, and so a splitting of that size doesn't show a real distortion. A guest's move off its site may be false too. Orbitals are Kohn–Sham ones at the supercell's one k-point, which misses the band edges, and count from that functional's own valence-band top with no correction for the cell's charge, so they aren't transition levels. The nearest atoms needn't all be bonded.", "host_band_edges_on_r²SCAN+rVV10's_structure_with_the_mean_potentials_aligned": {"r²SCAN+rVV10": {"valence_band_top_eV": 0.0, "conduction_band_bottom_eV": 2.4}, "HSE06": {"valence_band_top_eV": -0.29, "conduction_band_bottom_eV": 2.46}}, "host_static_permittivity_in_r²SCAN_principal_values": [7.9, 7.9, 7.9], "r²SCAN+rVV10": {"moments_and_shares": "within VASP's atomic spheres", "by_charge": {"+2": {"nearest_atoms_Å": {"Te": [2.67, 2.67, 2.68, 2.69], "Mg": [3.33]}, "largest_move_of_a_host_atom_Å": 0.21, "the_cell's_moment_μB": 3, "moment_on_the_guest_μB": 2.37, "highest_filled_orbital": {"eV": -0.33, "percent_on_the_guest": 2}, "lowest_empty_orbital": {"eV": 1.06, "percent_on_the_guest": 86}}, "+1": {"nearest_atoms_Å": {"Te": [2.7, 2.72, 2.76, 2.77], "Mg": [3.25, 3.26, 3.26, 3.28, 3.31, 3.31]}, "largest_move_of_a_host_atom_Å": 0.1, "the_cell's_moment_μB": 2, "moment_on_the_guest_μB": 1.87, "highest_filled_orbital": {"eV": 0.88, "percent_on_the_guest": 86}, "lowest_empty_orbital": {"eV": 2.67, "percent_on_the_guest": 18}}, "-1": {"nearest_atoms_Å": {"Cd": [2.59], "Te": [2.61, 2.63, 2.69], "Mg": [2.7, 2.71, 2.72]}, "largest_move_of_a_host_atom_Å": 1.8, "the_cell's_moment_μB": 2, "moment_on_the_guest_μB": 1.72, "highest_filled_orbital": {"eV": 1.74, "percent_on_the_guest": 24}, "lowest_empty_orbital": {"eV": 2.67, "percent_on_the_guest": 87}}}}, "HSE06": {"moments_and_shares": "Hirshfeld's and Voronoi's, in our DFT code", "by_charge": {"+2": {"nearest_atoms_Å": {"Te": [2.69, 2.69, 2.7, 2.7], "Mg": [3.34, 3.35, 3.35, 3.35]}, "largest_move_of_a_host_atom_Å": 0.23, "the_cell's_moment_μB": 3, "moment_on_the_guest_μB": 2.57, "highest_filled_orbital": {"eV": -0.36, "percent_on_the_guest": 1}, "lowest_empty_orbital": {"eV": 2.12, "percent_on_the_guest": 72}}, "+1": {"nearest_atoms_Å": {"Te": [2.71, 2.74, 2.77, 2.78], "Mg": [3.26, 3.26, 3.26, 3.28, 3.3, 3.3]}, "largest_move_of_a_host_atom_Å": 0.12, "the_cell's_moment_μB": 2, "moment_on_the_guest_μB": 1.92, "highest_filled_orbital": {"eV": 0.39, "percent_on_the_guest": 60}, "lowest_empty_orbital": {"eV": 3.13, "percent_on_the_guest": 15}}, "-1": {"nearest_atoms_Å": {"Cd": [2.62], "Te": [2.64, 2.66, 2.72], "Mg": [2.7, 2.7, 2.72]}, "largest_move_of_a_host_atom_Å": 1.78, "the_cell's_moment_μB": 2, "moment_on_the_guest_μB": 1.85, "highest_filled_orbital": {"eV": 1.79, "percent_on_the_guest": 15}, "lowest_empty_orbital": {"eV": 3.41, "percent_on_the_guest": 9}}}}, "DD-RSH-CAM": {"moments_and_shares": "Hirshfeld's and Voronoi's, in our DFT code", "by_charge": {"+2": {"is_settled": false, "nearest_atoms_Å": {"Te": [2.74, 2.74, 2.74, 2.75], "Mg": [3.34, 3.35, 3.35, 3.36, 3.37, 3.38]}, "largest_move_of_a_host_atom_Å": 0.25, "the_cell's_moment_μB": 3, "moment_on_the_guest_μB": 2.84, "highest_filled_orbital": {"eV": -0.38, "percent_on_the_guest": 0}, "lowest_empty_orbital": {"eV": 3.44, "percent_on_the_guest": 19}}, "+1": {"is_settled": false, "nearest_atoms_Å": {"Te": [2.73, 2.76, 2.79, 2.8], "Mg": [3.26, 3.27, 3.27, 3.28, 3.3, 3.31]}, "largest_move_of_a_host_atom_Å": 0.12, "the_cell's_moment_μB": 2, "moment_on_the_guest_μB": 1.97, "highest_filled_orbital": {"eV": -0.03, "percent_on_the_guest": 39}, "lowest_empty_orbital": {"eV": 3.79, "percent_on_the_guest": 15}}, "-1": {"is_settled": false, "nearest_atoms_Å": {"Te": [2.68, 2.7, 2.75], "Cd": [2.69], "Mg": [2.71, 2.71, 2.73]}, "largest_move_of_a_host_atom_Å": 1.74, "the_cell's_moment_μB": 2, "moment_on_the_guest_μB": 1.98, "highest_filled_orbital": {"eV": 1.92, "percent_on_the_guest": 14}, "lowest_empty_orbital": {"eV": 4.08, "percent_on_the_guest": 10}}}}}, "structure": {"host": {"relaxed_in": "r²SCAN+rVV10", "relaxed_by": "our DFT code", "cell": {"a": 6.458}, "sites": [["Mg", "3c", 0, 0.5, 0.5], ["Cd", "1a", 0, 0, 0], ["Te", "4e", 0.2529, 0.2529, 0.2529]], "starting_structure": "an ordered model of a disordered alloy, made by putting other elements into a structure from the Materials Project or the Crystallography Open Database and relaxing it with the learned potential PET-OMat"}, "defect_in_r²SCAN+rVV10": {"supercell_vectors_Å": [[6.458, -6.458, 6.458], [6.458, -6.458, -6.458], [6.458, 12.917, 0.0]], "the_16_nearest_atoms_from_the_guest_by_charge_Å": {"+2": [["Te", -1.55, -1.54, -1.54], ["Te", 1.55, 1.55, -1.54], ["Te", 1.56, -1.55, 1.55], ["Te", -1.57, 1.55, 1.54], ["Mg", 0.0, 0.0, -3.33], ["Mg", -0.01, 0.0, 3.34], ["Mg", 0.0, -3.34, 0.0], ["Mg", -0.02, 3.35, 0.0], ["Mg", 3.36, 0.0, 0.0], ["Mg", -3.38, 0.0, 0.0], ["Te", 1.6, 4.86, 1.62], ["Te", -1.61, -4.87, 1.62], ["Te", 1.6, 1.61, 4.87], ["Te", -1.62, -1.61, 4.87], ["Te", 4.88, 1.62, 1.62], ["Te", 1.6, -1.62, -4.89]], "+1": [["Te", -1.59, 1.56, 1.52], ["Te", 1.58, -1.58, 1.55], ["Te", 1.57, 1.58, -1.63], ["Te", -1.59, -1.57, -1.63], ["Mg", 0.0, -0.01, 3.25], ["Mg", -0.01, -3.26, -0.06], ["Mg", 3.26, -0.01, -0.05], ["Mg", -0.01, 3.28, -0.06], ["Mg", -3.31, -0.02, -0.06], ["Mg", 0.0, -0.01, -3.31], ["Te", 1.6, 1.61, 4.81], ["Te", -1.62, -1.61, 4.82], ["Te", 1.59, 4.85, 1.56], ["Te", 4.87, 1.59, 1.55], ["Te", -1.6, -4.86, 1.55], ["Te", -4.88, -1.61, 1.56]], "-1": [["Cd", 1.5, -1.49, -1.49], ["Te", -2.38, -0.77, -0.75], ["Te", 0.77, 2.4, -0.78], ["Te", 0.8, -0.8, 2.44], ["Mg", 2.56, 0.58, 0.63], ["Mg", -0.54, -2.58, 0.62], ["Mg", -0.55, 0.58, -2.6], ["Mg", -0.85, 0.88, 3.94], ["Mg", -3.94, 0.88, 0.87], ["Mg", -0.86, 3.95, 0.87], ["Te", -2.5, 2.53, 2.51], ["Te", 4.33, -0.91, -0.88], ["Te", 0.96, -4.34, -0.9], ["Te", 0.96, -0.94, -4.34], ["Te", -2.25, 2.26, -4.12], ["Te", -2.25, -4.13, 2.26]]}}}, "notes": {"on all the methods": ["Charges from +4 to −3 were calculated, in a supercell of 48 atoms whose images lie 11.2 Å apart. There, at one mean-value k-point, away from Γ, VASP relaxed 163 defect structures with PBEsol, and then, with r²SCAN+rVV10, the best at each charge that the defect held. A relaxation stops, often at its first step in the second functional, once it is predicted to gain under 4 meV more in the first or 8 meV in the second (16 after its first step), and that gain is counted. One that runs out of steps may have up to 50 meV left. The size correction (after Kumagai and Oba) uses a static permittivity of 7.9. Of the structures in PBEsol, 96 began from random places, at charges of +2, +1, 0 and −1, and three of these came to no usable end. An earlier best structure at each such charge was also relaxed further in PBEsol, towards a tolerance of 0.2 meV. Where PBEsol left other forms near the best there, the lowest few were relaxed in r²SCAN+rVV10 too. Last, eight in PBEsol began from the best structure of a nearby charge. That stage found no clearly lower state that is counted. Since the first supercell's size can decide between close structures, two more of them, at charges of +2 and −1, were relaxed in r²SCAN+rVV10 in a larger one too. No clearly lower state came of that.", "Only its likeliest places and some random ones were calculated, so a lower one may have been missed.", "A guest that takes a host atom's site, and leaves that atom between the others, can count as this defect too, but the search often misses such forms. The values aren't compared with those of the two as separate defects, which may cost less.", "Only the nearest neighbours are listed, so longer bonds may be left out.", "Every value leaves out spin–orbit coupling, which in r²SCAN+rVV10 narrows the host's gap by 0.26 eV (11%).", "The host was relaxed with its symmetry kept. On a coarser k-mesh that both codes took, VASP's gap with the supercell's PAW files differs from our DFT code's in HSE06 by −0.081 eV (−3.0%), and in DD-RSH-CAM by −0.085 eV (−2.5%). The conduction-band bottom is set by our DFT code's gap, so depths below it from VASP's cells would change by as much against VASP's own.", "DD-RSH-CAM's share of exact exchange comes from the electronic permittivity in r²SCAN, and wasn't made self-consistent. Fitted to the screening in the random-phase approximation on r²SCAN's bands, its inverse range is 1.11 Å⁻¹.", "The search can still miss a lower structure. In 91 settled defects of a random sample, twelve further random starting structures at each charge that they held lowered the least energy at some Fermi level by over 0.1 eV in 11, in r²SCAN's first supercell. The median of those falls was 0.4 eV (17% of the gap), and the largest 1.9 eV. Counting unstable charges too, 27 of 424 states fell by over 0.1 eV. This record's search had one more round than was tested there, and how often that still misses a structure wasn't measured.", "To scale any error here, 0.1 eV is 3.6% of this crystal's gap in HSE06. The tests and other runs of ours that the methods' notes cite mostly used earlier builds of the programs."], "on r²SCAN+rVV10": ["Aligned by the mean electrostatic potential, HSE06's valence-band top lies 0.29 eV below r²SCAN+rVV10's, and its conduction-band bottom 0.06 eV above r²SCAN+rVV10's, whose gap is 2.40 eV with the supercell's settings. Unless it is said below, a deep level stays put while those edges move, so its depth changes by that edge's shift.", "With r²SCAN+rVV10, VASP also relaxed the states that are stable or nearly so in a larger supercell, of 96 atoms whose images lie 15.8 Å apart, and corrected them likewise. That changed their energies by −0.01 eV at +2, +0.01 eV at +1, +0.03 eV at 0 and −0.07 eV at −1. The results include those changes, while the structures and the relaxation that follows a capture are the first cell's. Any other charge takes the change of the nearest one that was repeated. Counting from the valence-band top, the first cell alone gave (+2/+1) at 0.65 eV; (+1/−1) at 2.43 eV.", "The level (+1/−1) takes more than one electron at once, but there the charge 0 lies 0.09 eV higher, so near that a negative U isn't shown.", "At a charge of +2, with three unpaired electrons and 89% of the atoms' spin on one Co, it has 4 Te at 2.68 Å. At a charge of +1, with two unpaired electrons and 98% of the atoms' spin on one Co, it has 4 Te at 2.70 to 2.77 Å and 4 Mg at 3.25 to 3.28 Å. At a charge of −1, with two unpaired electrons and 94% of the atoms' spin on one Co, it has 1 Cd at 2.59 Å, 3 Te at 2.61 to 2.69 Å and 3 Mg at 2.71 Å, and one Cd atom has moved 1.8 Å towards it.", "At a charge of +2 the defect can capture an electron from the conduction-band bottom, which frees 2.09 eV. The atoms then move, by 2.9 amu^½ Å in mass-weighted distance, and give 0.30 eV to phonons, so the emission peaks at 1.79 eV. Of that relaxation, 0.08 eV is the correction for the cell's size, mostly for the ions' polarisation beyond it. The motion and its forces are only those within the cell. By the forces that set off that motion, the phonons' mean energy is 21 meV, and so the Huang–Rhys factor is 14. That makes the band 0.19 eV wide at half its height in the cold, and 0.30 eV at 300 K. The two states' parabolas cross 2.7 eV up, which is the classical barrier to capture without light. Any error in HSE06's gap passes into these energies. Stiff modes rule the phonons' mean energy, so the Huang–Rhys factor is a lower bound. This isn't the light of a transition within Co's own d or f shells, which wasn't calculated. In our tests of an earlier version of this method in GaN, emission peaks were 0.15 to 0.9 eV too low, or 4 to 26% of its gap.", "Where Co has a partly filled d or f shell, its levels are less sure, since r²SCAN misplaces such a shell.", "With the Fermi level at the valence-band top, the formation energy is 1.71 eV at a charge of +4 and 12.56 eV at −3. By these runs those charges are never stable, and in a larger cell the defect may not keep them.", "With the Fermi level less than 0.15 eV above the valence-band top its energy is below zero, so it would form until it had pushed the Fermi level back.", "The size correction reaches 1.9 eV in the first supercell, so the energy at a charge of +3 is less sure. HSE06 often makes so wide a gap too narrow, by a few tenths of an eV or, in the widest, by over 2 eV, so levels may lie further from one edge or both than is given, and one just inside the true gap may be missed. The edges' error also passes into the formation energies of charged states, and of those with a shallow or localised carrier.", "The chemical potentials rest on energies at 0 K in r²SCAN+rVV10, by our DFT code, of the elements, the host and any competing phases, each relaxed within its symmetry and searched for lower magnetic states in small cells. Those phases were picked from lists of known and predicted crystals by earlier calculations and learned potentials' estimates, so one may have been missed. Unmeasured cells that seem to be only the host with a little of the guest weren't counted."], "on HSE06": ["Our DFT code then relaxed the perfect cell and ten of the defect's structures in HSE06, on the same lattice but without dispersion forces. The perfect cell's atoms hardly moved. The valence-band top and the gap of 2.75 eV are HSE06's by our DFT code for the crystal's own cell, whose atoms were relaxed likewise, but on a k-mesh and with its symmetry kept. That hardly changed the gap.", "At each structure's end our DFT code searched for a lower electronic state, with the net spin free. The atoms were held in that search, so it can miss a state that is lower only once they have moved. At a charge of +4 it found a state 0.09 eV lower, with a net moment of 3.0 μB, which isn't counted, since a carrier is in a band or a wide orbital there, which gains too much by exchange with itself in so small a cell. At a charge of −3 it found a state 0.25 eV lower, with a net moment of 0.0 μB, which isn't counted, since a carrier is in a band or a wide orbital there, which gains too much by exchange with itself in so small a cell.", "With r²SCAN+rVV10, VASP also relaxed the states that are stable or nearly so in a larger supercell, of 96 atoms whose images lie 15.8 Å apart, and corrected them likewise. That changed their energies by −0.01 eV at +2, +0.01 eV at +1, +0.03 eV at 0 and −0.07 eV at −1. HSE06 wasn't run in that cell, and its energies at those charges are given the same changes. Any other charge takes the change of the nearest one that was repeated.", "As the Fermi level rises through the gap, the defect's charge goes from +2 to +1, then −1. (+2/+1) lies 0.71 eV above the valence-band top and 2.05 eV below the conduction-band bottom. (+1/−1) lies 2.52 eV above the valence-band top and 0.24 eV below the conduction-band bottom. It takes more than one electron at once (negative U), and there the charge 0 lies 0.23 eV higher.", "Counting from the valence-band top, the study from r²SCAN+rVV10's energies, in the same gap, has (+2/+1) at 0.67 eV; (+1/−1) at 2.39 eV.", "At a charge of +2, with three unpaired electrons and 86% of the atoms' spin on one Co, it has 4 Te at 2.69 Å. At a charge of +1, with two unpaired electrons and 96% of the atoms' spin on one Co, it has 4 Te at 2.71 to 2.78 Å and 6 Mg at 3.26 to 3.30 Å. At a charge of −1, with two unpaired electrons and 92% of the atoms' spin on one Co, it has 1 Cd at 2.62 Å, 3 Te at 2.64 to 2.72 Å and 3 Mg at 2.71 Å, and one Cd atom has moved 1.8 Å towards it.", "The defect's own relaxation in HSE06 gained 0.02 eV at +4, 0.02 eV at +3, 0.01 eV at +2, 0.01 eV at +1, 0.04 eV at 0, 0.02 eV at −1, 0.02 eV at −2 and 0.02 eV at −3.", "At a charge of +2 the defect can capture an electron from the conduction-band bottom, which frees 2.05 eV. The atoms then move, by 3.0 amu^½ Å in mass-weighted distance, and give 0.31 eV to phonons, so the emission peaks at 1.74 eV. Of that relaxation, 0.08 eV is the correction for the cell's size, mostly for the ions' polarisation beyond it. The motion and its forces are only those within the cell. By the forces that set off that motion, the phonons' mean energy is 22 meV, and so the Huang–Rhys factor is 14. That makes the band 0.19 eV wide at half its height in the cold, and 0.31 eV at 300 K. The two states' parabolas cross 2.4 eV up, which is the classical barrier to capture without light. Any error in HSE06's gap passes into these energies. Stiff modes rule the phonons' mean energy, so the Huang–Rhys factor is a lower bound. This isn't the light of a transition within Co's own d or f shells, which wasn't calculated. This hybrid's light, as it's calculated here, wasn't checked against measurement.", "Where Co has a partly filled d or f shell, its levels are less sure, since its starting structures and spins come from semilocal functionals, and a hybrid too can misplace such a shell.", "HSE06 often makes so wide a gap too narrow, by a few tenths of an eV or, in the widest, by over 2 eV, so levels may lie further from one edge or both than is given, and one just inside the true gap may be missed."], "on DD-RSH-CAM": ["Our DFT code then relaxed the perfect cell and eleven of the defect's structures in DD-RSH-CAM, on the same lattice but without dispersion forces. The perfect cell's atoms moved by up to 0.01 Å, which gained 0.00 eV, and the defect's structures were given the same moves beforehand. The valence-band top and the gap of 3.36 eV are DD-RSH-CAM's by our DFT code for the crystal's own cell, whose atoms were relaxed likewise, but on a k-mesh and with its symmetry kept. That narrowed the gap by 0.01 eV. DD-RSH-CAM's share of exact exchange falls from 100% at short range to 18% at long range, which is the inverse of the crystal's electronic permittivity, and is half way between at 0.4 Å.", "At each structure's end our DFT code searched for a lower electronic state, with the net spin free. The atoms were held in that search, so it can miss a state that is lower only once they have moved. At a charge of −2 the state that counts is that search's, with three unpaired electrons, and lies 0.07 eV below the state with one unpaired electron from which the search began, which is part of its gain on relaxing. At a charge of −3 the state that counts is that search's, with two unpaired electrons, and lies 2.05 eV below the state with no net spin from which the search began, which is part of its gain on relaxing.", "With r²SCAN+rVV10, VASP also relaxed the states that are stable or nearly so in a larger supercell, of 96 atoms whose images lie 15.8 Å apart, and corrected them likewise. That changed their energies by −0.01 eV at +2, +0.01 eV at +1, +0.03 eV at 0 and −0.07 eV at −1. DD-RSH-CAM wasn't run in that cell, and its energies at those charges are given the same changes. Any other charge takes the change of the nearest one that was repeated.", "As the Fermi level rises through the gap, the defect's charge seems to go from +2 to +1, then −1. (+2/+1) lies 2.00 eV above the valence-band top and 1.35 eV below the conduction-band bottom. (+1/−1) isn't settled: at a charge of 0, a further electron may well be held like the one before it, but this method can't show by how much. Whatever that state's energy, the charges +1 and −1 cross 3.03 eV above the valence-band top and 0.33 eV below the conduction-band bottom, so the donor level is at least that deep. The charge of −1 may not be stable at all, since the state at a charge of 0 may lie lower.", "Counting from the valence-band top, the study from r²SCAN+rVV10's energies, in HSE06's gap of 2.8 eV, has (+2/+1) at 0.67 eV; (+1/−1) at 2.39 eV. That puts (+2/+1) 2.09 eV and (+1/−1) 0.36 eV below HSE06's conduction-band bottom.", "At a charge of +2, with three unpaired electrons and 95% of the atoms' spin on one Co, it has 4 Te at 2.74 Å. At a charge of +1, with two unpaired electrons and 97% of the atoms' spin on one Co, it has 4 Te at 2.73 to 2.80 Å and 6 Mg at 3.26 to 3.31 Å. At a charge of −1, with two unpaired electrons and 96% of the atoms' spin on one Co, it has 3 Te at 2.68 to 2.75 Å, 1 Cd at 2.69 Å and 3 Mg at 2.72 Å, and one Cd atom has moved 1.7 Å towards it.", "In DD-RSH-CAM some of the charge is in a band at a charge of +4 and +3, so those are left out.", "The defect's own relaxation in DD-RSH-CAM gained 0.05 eV at +2, 0.02 eV at +1, 0.13 eV at 0, 0.09 eV at −1, 0.36 eV at −2 and 2.77 eV at −3.", "At a charge of +1 the defect can capture a hole from the valence-band top, which frees 2.00 eV. The atoms then move, by 3.0 amu^½ Å in mass-weighted distance, and give 0.32 eV to phonons, so the emission peaks at 1.68 eV. Of that relaxation, 0.10 eV is the correction for the cell's size, mostly for the ions' polarisation beyond it. The motion and its forces are only those within the cell. By the forces that set off that motion, the phonons' mean energy is 25 meV, and so the Huang–Rhys factor is 13. That makes the band 0.21 eV wide at half its height in the cold, and 0.32 eV at 300 K. The two states' parabolas cross 2.2 eV up, which is the classical barrier to capture without light. Any error in DD-RSH-CAM's gap passes into these energies. Stiff modes rule the phonons' mean energy, so the Huang–Rhys factor is a lower bound. This isn't the light of a transition within Co's own d or f shells, which wasn't calculated. This hybrid's light, as it's calculated here, wasn't checked against measurement.", "Where Co has a partly filled d or f shell, its levels are less sure, since its starting structures and spins come from semilocal functionals, and a hybrid too can misplace such a shell.", "These further numbers aren't settled. Another state at a charge of 0 isn't counted, since a carrier has a wide orbital, which in so small a cell gains too much by exchange with itself. If it is counted, then by DD-RSH-CAM's own states, at +4, +3, +2, +1, 0, −1, −2 and −3, the metastable (+1/0) lies 0.06 eV below the conduction-band bottom. The energy of so spread an electron depends on the cell. At its one k-point, the perfect crystal's lowest empty level lies 0.87 eV above the conduction-band bottom, and the electron gains up to 0.28 eV by exchange with itself."]}, "run_times": ["HSE06 single point, with a search for lower states, in our DFT code, 2 runs (48 to 49 atoms): 387 to 3,479 s each on 8 vCPUs (Intel Xeon).", "HSE06 relaxation, with a search for lower states, in our DFT code, 11 runs (48 to 49 atoms): 166 to 8,598 s each on 8 vCPUs (AMD EPYC, Intel Xeon).", "HSE06 band edges of the host in our DFT code, 2 runs (8 atoms): 9 to 14 s each on 16 vCPUs (AMD EPYC).", "HSE06 relaxation of the host's own cell in our DFT code (8 atoms): 12 s on 8 vCPUs (Intel Xeon).", "DD-RSH-CAM single point, with a search for lower states, in our DFT code, 2 runs (48 to 49 atoms): 474 to 1,828 s each on 8 vCPUs (AMD EPYC, Intel Xeon).", "DD-RSH-CAM relaxation, with a search for lower states, in our DFT code, 13 runs (48 to 49 atoms): 357 to 12,975 s each on 8 vCPUs (AMD EPYC, Intel Xeon).", "DD-RSH-CAM band edges of the host in our DFT code, 2 runs (8 atoms): 14 to 17 s each on 16 vCPUs (AMD EPYC).", "DD-RSH-CAM relaxation of the host's own cell in our DFT code (8 atoms): 51 s on 8 vCPUs (Intel Xeon).", "HSE06 single point of a reference in our DFT code (2 atoms): 239 s on 8 vCPUs (AMD EPYC).", "r²SCAN+rVV10 single point, with a search for lower states, in our DFT code, 4 runs (48 to 49 atoms): 210 to 303 s each on 8 vCPUs (AMD EPYC, Intel Xeon).", "r²SCAN+rVV10 single point of a reference in our DFT code (2 atoms): 22 s on 8 vCPUs (AMD EPYC)."]}